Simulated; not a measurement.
{"film": "amorphous In–Ga–Zn oxide (In:Ga:Zn = 2:3:1)", "defect": "a proton", "series": "Protons in whole cells of amorphous In–Ga–Zn oxides, from film to film", "method": "Plane-wave PAW DFT in our DFT code, at the one k-point (¼, ¼, ¼) and at the film's own fixed lattice. r²SCAN found the structures, with the middle of a smooth cutoff at 330 eV in the searches and then at 540 eV. HSE06, DD-PBE0 and HISS are single points at those structures, at 510 eV. DD-PBE0 has 1/ε∞ = 0.282 of exact exchange, by the film's calculated ε∞, and HISS is a double range-separated hybrid. An even number of electrons was relaxed without spin, and then tested for a lower magnetic state in r²SCAN, but not in the hybrids. \"HSE06, relaxed\" has each structure converged again in HSE06. The search alone was at the k-point (½, ½, ½). A site is named by the metals about its O in the perfect film. The proton was relaxed from three starts on every O, and from more on the lower ones, with no anneal of the film. The hydride was relaxed in holes throughout the cell, and again about the lowest. A minimum or a hop wasn't kept if its atoms that move over 0.5 Å are 20 or more, and form a chain across the cell, and so join their own images. A glass can relax for good when it's disturbed. So at low or limiting minima the defect was undone and the film relaxed, and any gain of over 0.05 eV was added back there, and at each minimum that is nearer to that film than to the first. That test can miss a gain, so a low site may still owe some of its depth to one. It can also find a gain that a form hadn't taken, which puts that form too high. At −1, H was also searched throughout the cell as a hydroxyl beside two electrons that metals trap, mostly by drawing two metals together as the O between them made way. That search was at (¼, ¼, ¼), and passed over any form whose undoing left the glass itself lower. Each such form has its own correction for images. It had no hops, so how fast it arises is unknown. Hops between those minima were then tried in rounds, the likeliest to carry the flow first, by nudged elastic bands or from guessed saddles, and each saddle was converged and relaxed down both sides. It gets the lesser of their gains, and lies no lower than either. A converged elastic band also joins its own ends, at its top, and a low one that failed to was run longer, with twice the images. A band can step over a narrow saddle or a gain, or pass through a minimum or a hop that spans the cell, and so may join its ends too low. The search paired only minima whose O lie within 3.5 Å in the perfect film, and tried at most two hops between two O. But the film can shift two O together, so a last stage also allowed pairs whose O lie further apart, and any hop that was guessed to be low. It tried those that were likely to lower the way across, in up to six rounds. The long-range barrier is the top of the lowest way that was found from a site to its own periodic image, over the cell's lowest site, without the zero-point energy. The diffusivity D is that of one defect in equilibrium on the whole periodic network, as the mean of three axes. The search aims at the lowest way in any direction, so D is often that of one channel, which repeats from cell to cell. Rates are from harmonic transition-state theory with quantum modes and no thermal expansion, times Skodje and Truhlar's tunnelling factor for a parabolic barrier. A prefactor is one saddle's rate divided by exp(−barrier/kT), so it includes the zero-point energy, which the barrier leaves out. Every method's rate has r²SCAN's prefactor, in which any other mode within 15 cm⁻¹ of zero counts as 15. The modes are the whole cell's, at the search's settings. A site's share of the time includes its vibrations' free energy, and a rate from the lowest site counts only for that site's share. Only the sites and saddles that matter most were converged at 540 eV, and have their own hybrids and modes. The rest keep the search's energies, moved as those moved on average, though a hybrid can reorder them by a few tenths of an eV. A linear fit of ours, of the hybrids' energies to interatomic distances, then picked any further minima of charge +1 that a hybrid might put under the lowest, and up to three of those were converged too. One was passed over if it lay in another relaxed film, or if its own or a neighbour's undoing showed a gain in r²SCAN, or by that fit one of over half its depth in a hybrid. No value is the fit's. It also picked saddles to converge, where their assumed heights made a hybrid's way across seem too low or too high. A step's free energy is never taken as lower than that of either end. Where unconverged minima more than halved D in that way, the weightiest were converged too. A missed hop would make D too low, and a missed deeper site too high. A real film also has rarer and deeper sites than one cell, and other defects that trap, so fewer defects should move more slowly there. A formation energy has the Fermi level at the same method's conduction edge, with the atoms at rest, counts O from ½O₂ and H from ½H₂, and has Kumagai and Oba's correction for a charge's images, as the mean over the cell's converged structures at that charge. The level is the Fermi level at which the lowest forms that were found at the two charges tie, wherever they lie in the cell. It's counted from that edge, so one in the gap is negative. D at the edge is for the Fermi level at the conduction edge, if the proton freely becomes the cell's lowest hydride or, where that was searched, its lowest hydroxyl beside two trapped electrons, which are assumed not to move. It counts H's own three modes in each. A hydride can in fact hop, which may raise it by several decades where the (+1/−1) level is in the gap, while a lower form at −1 would lower it. In, Ga and Zn count as bonded to O within 2.65, 2.35 and 2.5 Å, and to H within 2.45, 2.2 and 2.25. A bond to O is broken or made if it passes that by 0.15 Å on both sides.", "film's_making": "The film is modelled by 8 cubic, periodic and stoichiometric cells of 174 atoms, with no surface and no hydrogen of their own. A learned potential cooled each from a melt, at 10 K/ps from 1,900 to 700 K, at no pressure. r²SCAN relaxed the cells to zero pressure, though a cube keeps a shear stress of about 1 GPa, and aged them: it put a vacancy (neutral, and +2) or a proton at each O, or a hydride beside each metal atom, relaxed, undid that and relaxed again, and kept any form that was over 0.04 eV lower with no O–O or metal–metal bond. A wider search can still find lower ones. A sputtered or ALD film isn't made so, and its structure may differ.", "known_errors": "In six cells of different compositions, r²SCAN's search went on with more starts at every O and about 70% more hops, but within its limits on which minima it pairs. That moved the barrier by at most 0.04 eV (3%), and D at 300 °C by at most 0.4 of a decade. An anneal by a learned potential, of 32 ps at up to 900 K, then led to a deeper site in two, by 0.12 and 0.18 eV (9 and 15% of the barrier, and about a decade in D), or in all six, by up to 0.5, if changes that span the cell count. In 14 cells the lowest site and the two weightiest saddles were converged again in a cell eight times as large, in r²SCAN at the lower cutoff and with no new search. The heights of 27 saddles moved by 0.12 eV (root mean square; 9% of the mean barrier), and by up to 0.3, while 1 didn't converge. None of those cells was of lowered density. Some of a site's depth in a hybrid may be a gain of the film's that r²SCAN lacks. The remaining tests were of single hops in such films. At the full cutoff and with opposite finite differences, 12 hops' r²SCAN prefactors moved by 0.08 of a decade (root mean square; 20%), but the harmonic approximation itself wasn't tested. At the same structures, 31 r²SCAN barriers differed in VASP by 0.05 eV (root mean square; 6%). Against the RPA at the same structures, 36 barriers of defects with H were on average 12% lower in r²SCAN, and 7 to 8% in HSE06 and DD-PBE0, while HISS's scattered by 12%. For 24 of bare vacancies, the root mean square difference was 5% in HSE06 and DD-PBE0, 10% in r²SCAN and 14% in HISS.", "lab_check": "For H⁺ in crystalline In₂O₃, HSE06's diffusivity at 450 °C was 6 times the measured one, within our bar of 30 times, but its activation energy was 44% (0.21 eV) too high, which misses our bar of 25%. In amorphous InGaZnO₄, HSE06's diffusivity (a geometric mean of eight cells) was off from four measured ones by a factor of 12 (from the logarithms' root mean square), within the bar of 30, being about 12 times too low at 100 °C and 19 times too high at 400. Its activation energy was 54% (0.44 eV) over the slope through those four, which misses the bar of 25%, and the other methods' were 46 to 68% over. The search was widened after the first comparison, in which HSE06 had a factor of 14 and 61%. The four are from one study, by way of a later paper's figure, of films rich in H whose ratio we took to be 1:1:1, and don't lie on one line: deuterium's slope up to 200 °C is 0.89 eV, and H's from 300 °C is 1.29. In crystalline ZnO, where we set no bar as measured slopes disagree, HSE06's diffusivity at 300 °C was about 85 times two measured ones, which traps may lower. Models of films' anneals and transistors' drift that were built on like calculations have missed their tests against measurements.", "cell": {"name": "cell 3", "atoms": "In24 Ga36 Zn12 O102", "side_Å": 12.95, "film's_density_g/cm³": 5.81, "defects_per_cm³": "5e+20"}, "search": "456 relaxations and 376 tried hops (16 of them in the last stage) gave 314 minima and 297 saddles that were kept. Of those, 5 sites and 13 tops were converged at 540 eV and kept, which in r²SCAN at 300 °C have 94% of the defect's time and 84% of the resistance. The main ones are given.", "lowest_sites": [{"site": "O 143 (In2Zn)", "hydrogen": [{"nearest_O_Å": 1.001, "next_O_Å": 1.72, "between_those_O_Å": 2.71, "nearest_O's_metals": "Zn at 2.05 Å (5 O), In at 2.15 Å (5 O), In at 2.54 Å (6 O)", "Bader_charge_e": 0.62}], "film's_change": {"furthest_move": "In by 0.73 Å", "move_over_0.5_Å": "1 In and 1 O", "bonds_broken": "1 In–O", "bonds_made": "1 In–O"}, "over_the_lowest_eV": {"r²SCAN": 0.0, "HSE06": 0.0, "DD-PBE0": 0.0, "HISS": 0.0, "HSE06, relaxed": 0.0}, "share_of_the_defect's_time_in_r²SCAN": {"100 °C": "6%", "400 °C": "4%"}}, {"site": "O 143 (In2Zn)", "hydrogen": [{"nearest_O_Å": 0.974, "next_O_Å": 2.02, "between_those_O_Å": 2.8, "nearest_O's_metals": "Zn at 1.96 Å (4 O), In at 2.14 Å (5 O), In at 2.55 Å (6 O)", "Bader_charge_e": 0.61}], "film's_change": {"furthest_move": "In by 0.25 Å"}, "over_the_lowest_eV": {"r²SCAN": 0.03, "HSE06": 0.1, "DD-PBE0": 0.12, "HISS": 0.2, "HSE06, relaxed": 0.08}, "share_of_the_defect's_time_in_r²SCAN": {"100 °C": "13%", "400 °C": "11%"}}, {"site": "O 152 (In2Ga)", "hydrogen": [{"nearest_O_Å": 0.974, "next_O_Å": 2.12, "between_those_O_Å": 3.03, "nearest_O's_metals": "Ga at 2.00 Å (5 O), In at 2.17 Å (6 O), In at 2.41 Å (6 O)", "Bader_charge_e": 0.6}], "film's_change": {"furthest_move": "O by 0.52 Å", "move_over_0.5_Å": "1 O", "bonds_broken": "1 In–O", "bonds_made": "2 Ga–O"}, "over_the_lowest_eV": {"r²SCAN": 0.04, "HSE06": 0.13, "DD-PBE0": 0.16, "HISS": 0.27, "HSE06, relaxed": 0.1}, "share_of_the_defect's_time_in_r²SCAN": {"100 °C": "51%", "400 °C": "45%"}}], "lowest_way_across_in_r²SCAN": {"steps": 13, "sites": "O 121 (InGaZn), O 136 (InGa2), O 85 (In2Ga), O 76 (InGaZn), O 162 (In2Ga), O 143 (In2Zn), O 88 (InGa2), O 155 (In2GaZn), O 121 (InGaZn)"}, "limiting_steps": [{"step": "the proton moves to another O", "top": "a saddle", "sites": ["In2GaZn", "InGaZn"], "H_moves_Å": 2.78, "film's_change": {"furthest_move": "Zn by 0.77 Å", "move_over_0.5_Å": "1 Zn", "bonds_broken": "1 In–O and 1 Zn–O", "bonds_made": "1 In–O and 1 Zn–O"}, "hydrogen": [{"nearest_O_Å": 1.169, "next_O_Å": 1.3, "between_those_O_Å": 2.45, "nearest_O's_metals": "Ga at 1.97 Å (5 O), Zn at 2.17 Å (5 O), In at 2.19 Å (5 O)", "Bader_charge_e": 0.62}], "atoms_within_3.5_Å_of_the_moving_H_xyz": "H 0.00 0.00 0.00; O 0.14 -1.00 0.59; O -0.13 0.94 -0.89; In 1.42 -0.14 -1.81; Zn -1.49 -1.88 -0.54; O 2.56 0.60 -0.18; Ga 0.19 2.61 -0.28; O -0.41 -1.35 -2.30; In -1.03 -0.81 2.44; O -0.99 1.28 2.41; Ga 1.20 -2.65 0.46; O -2.53 -1.29 1.08; Ga 2.82 -0.10 1.47; O 1.26 2.66 1.25; O 1.60 0.26 2.82; O 1.94 -2.33 -1.30", "imaginary_wavenumber_cm⁻¹": 773, "over_the_lowest_site_eV": {"r²SCAN": 1.16, "HSE06": 1.27, "DD-PBE0": 1.31, "HISS": 1.49, "HSE06, relaxed": 1.27}, "prefactor_from_r²SCAN's_lowest_site_THz": {"100 °C": 2100.0, "200 °C": 750.0, "300 °C": 400.0, "400 °C": 270.0}, "share_of_the_network's_resistance_in_r²SCAN": {"100 °C": "50%", "400 °C": "14%"}, "sets_the_barrier_in": ["r²SCAN", "HSE06", "DD-PBE0", "HSE06, relaxed"]}, {"step": "the proton moves to another O", "top": "a saddle", "sites": ["In2GaZn", "InGa2"], "H_moves_Å": 2.34, "film's_change": {"furthest_move": "Zn by 0.53 Å", "move_over_0.5_Å": "1 Zn", "bonds_broken": "1 In–O and 1 Zn–O", "bonds_made": "2 In–O"}, "hydrogen": [{"nearest_O_Å": 1.178, "next_O_Å": 1.26, "between_those_O_Å": 2.43, "nearest_O's_metals": "Ga at 1.93 Å (5 O), Zn at 2.11 Å (5 O), In at 2.25 Å (6 O)", "Bader_charge_e": 0.62}], "atoms_within_3.5_Å_of_the_moving_H_xyz": "H 0.00 0.00 0.00; O 0.36 -0.89 -0.68; O -0.54 0.79 0.82; In -1.18 -0.88 1.81; Ga 0.77 1.91 1.54; Zn -1.40 -1.74 -1.44; O 1.92 0.38 1.82; O -2.41 -1.23 0.20; In 1.25 -0.12 -2.59; Ga 1.31 -2.57 -0.53; O 2.61 0.71 -1.24; O 1.32 2.72 0.01; Ga 3.03 -0.01 0.38; O -0.01 1.56 -2.74; Ga 0.29 2.90 -1.54; O 0.41 -2.18 2.48; O 2.92 -1.86 0.30", "imaginary_wavenumber_cm⁻¹": 722, "over_the_lowest_site_eV": {"r²SCAN": 1.05, "HSE06": 1.01, "DD-PBE0": 1.01, "HISS": 0.94, "HSE06, relaxed": 1.02}, "prefactor_from_r²SCAN's_lowest_site_THz": {"100 °C": 90.0, "200 °C": 46.0, "300 °C": 30.0, "400 °C": 23.0}, "share_of_the_network's_resistance_in_r²SCAN": {"100 °C": "41%", "400 °C": "26%"}}, {"step": "the proton turns on its O", "top": "a saddle", "sites": ["In2GaZn"], "H_moves_Å": 1.82, "film's_change": {"furthest_move": "O by 0.51 Å", "move_over_0.5_Å": "1 O", "bonds_made": "1 Ga–O and 1 Zn–O"}, "hydrogen": [{"nearest_O_Å": 0.968, "next_O_Å": 2.2, "between_those_O_Å": 2.67, "nearest_O's_metals": "Ga at 1.92 Å (4 O), In at 2.20 Å (6 O), In at 2.38 Å (6 O)", "Bader_charge_e": 0.58}], "atoms_within_3.5_Å_of_the_moving_H_xyz": "H 0.00 0.00 0.00; O 0.80 -0.22 -0.50; Zn -0.25 -1.07 1.85; O -1.59 0.55 -1.41; Ga 0.03 0.17 -2.22; O -1.38 -1.89 0.50; In 2.54 0.75 0.44; O 1.28 2.42 0.20; O 1.47 -0.14 2.41; In -2.77 -1.15 -0.93; In 2.39 -1.69 -1.47; O 0.78 -1.31 -2.98; Ga -2.15 2.32 -1.16; Zn -0.26 -3.38 -0.11; O 0.46 1.70 -3.02", "imaginary_wavenumber_cm⁻¹": 201, "over_the_lowest_site_eV": {"r²SCAN": 1.15, "HSE06": 1.27, "DD-PBE0": 1.29, "HISS": 1.35, "HSE06, relaxed": 1.28}, "prefactor_from_r²SCAN's_lowest_site_THz": {"100 °C": 51.0, "200 °C": 46.0, "300 °C": 44.0, "400 °C": 44.0}, "share_of_the_network's_resistance_in_r²SCAN": {"100 °C": "4%", "400 °C": "10%"}}, {"step": "the proton moves to another O", "top": "a saddle", "sites": ["InGa2", "Ga2Zn2"], "H_moves_Å": 2.61, "film's_change": {"furthest_move": "Zn by 0.51 Å", "move_over_0.5_Å": "1 Zn"}, "hydrogen": [{"nearest_O_Å": 1.126, "next_O_Å": 1.31, "between_those_O_Å": 2.39, "nearest_O's_metals": "Ga at 1.86 Å (4 O), Ga at 1.88 Å (4 O)", "Bader_charge_e": 0.61}], "atoms_within_3.5_Å_of_the_moving_H_xyz": "H 0.00 0.00 0.00; O -0.80 0.03 -0.79; O 1.04 0.40 0.69; Ga -0.43 1.87 -0.66; Ga -0.75 -1.76 -1.31; Zn 2.39 -0.70 -0.45; Ga 0.86 0.40 2.50; O 1.07 -2.09 -1.42; O 1.17 2.30 -1.43; O -1.17 2.57 0.87; O -1.43 -2.60 0.16; In -1.87 -1.63 1.96; O -3.02 -0.01 1.13; O -0.15 -1.03 3.14", "imaginary_wavenumber_cm⁻¹": 323, "over_the_lowest_site_eV": {"r²SCAN": 1.36, "HSE06": 1.31, "DD-PBE0": 1.31, "HISS": 1.31, "HSE06, relaxed": 1.32}, "prefactor_from_r²SCAN's_lowest_site_THz": {"100 °C": 250.0, "200 °C": 150.0, "300 °C": 100.0, "400 °C": 80.0}, "share_of_the_network's_resistance_in_r²SCAN": {"100 °C": "0%", "400 °C": "1%"}, "sets_the_barrier_in": ["HISS"]}], "long-range_barrier_eV": {"r²SCAN": 1.16, "HSE06": 1.26, "DD-PBE0": 1.31, "HISS": 1.31, "HSE06, relaxed": 1.27}, "its_range_across_methods": {"eV": 0.15}, "that_barrier_plus_the_lowest_site's_formation_energy_eV": {"r²SCAN": 0.26, "HSE06": 0.48, "DD-PBE0": 0.92, "HISS": 0.79, "HSE06, relaxed": 0.58}, "level_(+1/−1)_between_the_lowest_forms,_with_H⁻_alone_at_−1,_from_the_conduction_edge_eV": {"r²SCAN": 0.83, "HSE06": 0.67, "DD-PBE0": 0.25, "HISS": 0.32, "HSE06, relaxed": 0.62}, "that_level_with_the_lower_of_H⁻_and_a_hydroxyl_beside_two_trapped_electrons_eV": {"r²SCAN": 0.53, "HSE06": 0.35, "DD-PBE0": -0.05, "HISS": 0.06, "HSE06, relaxed": 0.29}, "methods_agree_on_that_one's_sign": false, "note_on_it": "In r²SCAN and HSE06 it rests on a shallow trap, whose electrons the band may take in a larger cell.", "diffusivity": {"100 °C": {"log10_of_D_in_cm²/s": {"r²SCAN": -16.1, "HSE06": -16.4, "DD-PBE0": -16.8, "HISS": -17.8, "HSE06, relaxed": -16.8}, "range_in_decades": 1.7, "log10_of_D_at_the_edge": {"r²SCAN": -16.1, "HSE06": -16.4, "DD-PBE0": -17.8, "HISS": -17.8, "HSE06, relaxed": -16.8}, "proton's_over_deuteron's_in_r²SCAN": 3.7}, "200 °C": {"log10_of_D_in_cm²/s": {"r²SCAN": -13.2, "HSE06": -13.4, "DD-PBE0": -13.6, "HISS": -14.2, "HSE06, relaxed": -13.7}, "range_in_decades": 1.0, "log10_of_D_at_the_edge": {"r²SCAN": -13.2, "HSE06": -13.4, "DD-PBE0": -14.3, "HISS": -14.2, "HSE06, relaxed": -13.7}, "proton's_over_deuteron's_in_r²SCAN": 2.5}, "300 °C": {"log10_of_D_in_cm²/s": {"r²SCAN": -11.3, "HSE06": -11.4, "DD-PBE0": -11.5, "HSE06, relaxed": -11.6}, "range_in_decades": 0.6, "log10_of_D_at_the_edge": {"r²SCAN": -11.3, "HSE06": -11.4, "HSE06, relaxed": -11.6}, "proton's_over_deuteron's_in_r²SCAN": 1.9}, "400 °C": {"log10_of_D_in_cm²/s": {"r²SCAN": -10.0, "HSE06": -10.0, "DD-PBE0": -10.1, "HISS": -10.3, "HSE06, relaxed": -10.2}, "range_in_decades": 0.3, "log10_of_D_at_the_edge": {"r²SCAN": -10.0, "HSE06": -10.0, "DD-PBE0": -10.3, "HISS": -10.3, "HSE06, relaxed": -10.2}, "proton's_over_deuteron's_in_r²SCAN": 1.7}}, "Arrhenius_fit_of_D": {"activation_energy_eV": {"r²SCAN": 1.01, "HSE06": 1.07, "DD-PBE0": 1.12, "HISS": 1.25, "HSE06, relaxed": 1.1}, "log10_of_D0_in_cm²/s": {"r²SCAN": -2.4, "HSE06": -2.0, "DD-PBE0": -1.7, "HISS": -1.0, "HSE06, relaxed": -1.9}}, "notes": ["The defect was undone at 56 minima of charge +1, and the film gained under 0.05 eV at each."], "run_times": ["rough r²SCAN relaxations of a search, in our DFT code, 61 runs (174 atoms): 45 to 236 s each on 4 vCPUs (AMD EPYC, Intel Xeon).", "rough r²SCAN searches for saddles, from guesses or nudged elastic bands, with their descents, in our DFT code, 156 runs (175 atoms): 89 to 3,498 s each on 4 vCPUs (AMD EPYC, Intel Xeon).", "rough r²SCAN searches for saddles, from guesses or nudged elastic bands, with their descents, in our DFT code, 16 runs (175 atoms): 156 to 1,366 s each on 8 vCPUs (AMD EPYC, Intel Xeon).", "rough r²SCAN relaxations of a search, in our DFT code (174 atoms): 55 s on 8 vCPUs (Intel Xeon).", "r²SCAN relaxation and single point, in our DFT code, 5 runs (175 atoms): 184 to 322 s each on 8 vCPUs (AMD EPYC, Intel Xeon).", "single points in HSE06, DD-PBE0, HISS, with the search for lower states, in our DFT code, 18 runs (175 atoms): 41 to 60 s each on one H100.", "HSE06 relaxation and single point, in our DFT code, 5 runs (175 atoms): 24 to 29 s each on one H100.", "the whole cell's rough r²SCAN force constants, by finite differences, in our DFT code, 18 runs (175 atoms): 139 to 203 s each on one H100.", "r²SCAN saddle search and single point, in our DFT code, 13 runs (175 atoms): 201 to 640 s each on 8 vCPUs (AMD EPYC, Intel Xeon).", "HSE06 saddle search and single point, in our DFT code, 13 runs (175 atoms): 32 to 78 s each on one H100.", "the molecule H₂ in each method, in our DFT code (2 atoms): 59 s on one H200."]}